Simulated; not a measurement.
{"formula": "Sc2TeSe", "space_group": "R-3m", "property": "band gap", "method": {"name": "HSE06, without phonons or spin–orbit coupling", "program": "dft", "known_error": "In our tests HSE06 closed several narrow gaps, of up to 0.3 eV, and an optical one of 0.75 eV. A zero can also be false where the real crystal has a lower symmetry."}, "notes": ["The calculation keeps the crystal's symmetry, so it could miss a gap that needs orbitals or charges to order, or atoms to pair."], "caution": "The crystal's structure or ground state is in some doubt; see the notes after the results.", "values": {"band_gap_eV": 0.0, "band_gap_with_spin_orbit_eV": null}, "structure": {"cell": {"a": 4.001, "c": 19.777}, "sites": [["Sc", "6c", 0, 0, 0.2366], ["Te", "3a", 0, 0, 0], ["Se", "3b", 0, 0, 0.5]], "relaxed_in": "r²SCAN", "starting_structure": "a calculated one from the Alexandria database"}, "ground_state": {"method": "r²SCAN", "program": "dft", "energy_above_hull_meV_per_atom": 58, "band_gap_eV": 0.0, "band_gap_with_spin_orbit_eV": 0.0, "magnetic_order": "none"}, "notes_on_the_results": {"notes": ["HSE06 with spin–orbit coupling wasn't run, since so plain a metal would have no gap with it either.", "The remaining notes are on the crystal's structure and ground state.", "The crystal lies 58 meV per atom above another structure of this formula, one built by analogy with a form of Sc₂CTe, in space group P6_3/mmc."]}, "run_times": {"this_property": ["HSE06 single point with band energies (4 atoms, 196 k-points, bands at 7 k-points): 17 s on 16 vCPUs (AMD EPYC)."]}}